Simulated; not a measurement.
{"formula": "Cs3Sn2I2Cl5", "space_group": "I4/mmm", "property": "effective masses", "method": {"name": "r²SCAN+rVV10 without spin–orbit coupling or phonons, as the bare bands' conductivity masses, averaged over each edge's carriers at 300 K", "program": "The DFT code and BoltzTraP2 26.3.1", "known_error": "In our tests against HSE06 with spin–orbit coupling, r²SCAN's mean masses were 8% off for the electrons of 12 semiconductors and 13% off for the holes of nine, which were mostly too light."}, "notes": ["A carrier's mass is the harmonic mean over directions.", "The distance to the next band is the least at one k-point, among the states within 0.1 eV of the edge.", "Spin–orbit coupling on its heavy atoms can change the masses markedly.", "Values are capped at 50 mₑ. A heavier mass is only rough, and the interpolation's noise can make it far too light.", "Coordinates of k are in the reciprocal axes of the conventional cell.", "The remaining notes are on the crystal's structure and ground state.", "The gap of a halide in r²SCAN+rVV10 is typically 25 to 35% too narrow, by our tests.", "With spin–orbit coupling a gap in r²SCAN+rVV10 is usually too narrow, so it needn't be nearer the real one than the gap without."], "structure": {"cell": {"a": 5.537, "c": 29.621}, "sites": [["Cs", "2a", 0, 0, 0], ["Cs", "4e", 0, 0, 0.171], ["Sn", "4e", 0, 0, 0.4066], ["I", "4e", 0, 0, 0.3001], ["Cl", "2b", 0, 0, 0.5], ["Cl", "8g", 0, 0.5, 0.0882]], "relaxed_in": "r²SCAN+rVV10", "starting_structure": "a calculated one from the Alexandria database"}, "values": {"electron_mass_mₑ": 0.37, "electron_masses_by_direction_mₑ": {"in the ab plane": 0.25, "along c": 5.2}, "electron_density_of_states_mass_mₑ": 0.82, "effective_density_of_conduction_states_at_300_K_per_cm3": 1.9e+19, "conduction_bottom_at": "zone-boundary point k = (0.5, 0.5, 0)", "distance_to_the_next_conduction_band_eV": 0.0, "hole_mass_mₑ": 0.26, "hole_masses_by_direction_mₑ": {"in the ab plane": 0.17, "along c": "over 50"}, "hole_density_of_states_mass_mₑ": 0.61, "effective_density_of_valence_states_at_300_K_per_cm3": 1.2e+19, "valence_top_at": "zone-boundary point k = (0.5, 0.5, 0)", "distance_to_the_next_valence_band_eV": 0.41}, "ground_state": {"method": "r²SCAN+rVV10", "program": "dft", "energy_above_hull_meV_per_atom": 8, "magnetic_order": "none"}, "notes_on_the_results": {"notes": ["Holes, whose edge lies at the zone-boundary point k = (0.5, 0.5, 0): 0.17 mₑ in the ab plane and 18000 along c, with a harmonic mean of 0.26. Their density-of-states mass, with all bands and valleys, is 0.61 mₑ. At the edge's own wavevector, the next band lies 0.41 eV lower. Among the states within 0.1 eV of the edge, that vertical distance is no smaller."]}, "run_times": {"this_property": ["r²SCAN+rVV10 single point with band energies, 2 runs (12 atoms, 25 k-points): 8 s (bands at 1 k-point) and 15 s (bands at 21 k-points) on 4 vCPUs (AMD EPYC).", "r²SCAN+rVV10 single point with band energies, 5 runs (12 atoms, 25 k-points): from 13 s (bands at 58 k-points) to 81 s (bands at 320 k-points) on 16 vCPUs, summing to 2.4 min.", "BoltzTraP2, band interpolation and Boltzmann transport (12 atoms, 6 bands, 413 irreducible k-points): 6 s on 4 vCPUs (AMD EPYC).", "Together these used 41 vCPU-minutes."]}}